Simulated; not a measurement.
{"series": "XPS lines: Interstitials at interface 1, in a stack of orthorhombic Hf₀.₅Zr₀.₅O₂ between W(001) electrodes with 6.0 more O per nm², by the element", "what_changes": "the element. The atom with the hole differs too, as each member says", "about": "These values are gathered from the members' own records, and the series may have further members that aren't given here. A pair of members is compared in the methods that have both. The methods disagree on it if two put it in opposite orders, each by more than any stated margin, and it's otherwise too close to tell if one is within that margin. Signs are counted likewise. A percentage is null where the mean size is within the margin. Agreement between methods doesn't show that they're right.", "quantities": [{"quantity": "the change that the defect makes in an atom's O 1s binding energy, in eV", "methods_and_checks": ["XPS binding energies by ΔSCF in VASP 6.6.1, with plane waves to 420 eV and PAW potentials, in the meta-GGA r²SCAN, the meta-GGA LAK and the GGA PBEsol, each self-consistent. A binding energy is the total energy with one core electron taken from one atom, less the ground state's, with the atoms held. The valence electrons relax about the hole. The hole is spherical and has no spin, and the other core electrons are frozen, so there are no multiplets, spin–orbit splittings, satellites or widths. The structures were relaxed beforehand in our DFT code's r²SCAN. The runs have the one k-point (¼, ¼, 0), 0.2 eV of Gaussian smearing and no spin. The electron goes to the Fermi level, so the cell stays neutral. The hole's periodic images are removed by this study's own model of a Gaussian charge between grounded plates, with the oxide's calculated optical permittivity. The metal's electrons screen the hole, partly on its own atom, whose gain is counted in the bands within about 1 eV of the Fermi level. Holes are made only in the metal and within about 5.5 Å of it, since in so small a cell a further one and its images can pull the oxide's conduction band down to the Fermi level. The defect has the lowest form that a search found near its site, from starts that were built by rule or proposed by learned potentials. It's named as it was built, and its bonds show what it became. Only a few of the added and near atoms have a hole. Most near ones were picked for a bond to an added atom or for the largest change of their potential in our DFT code, so they aren't typical. The Fermi level sets its charge. Its own images are removed by that model too, with the static permittivity and a charge that is fitted to the far atoms' levels. Each binding energy is calculated as a difference from the same line in a gas, and put on an absolute scale by the measured O 1s at 539.9 eV in H₂O (as given in Huang, J. Chem. Theory Comput., 20, 7990, 2024). A shift uses no measured value. Against measurements, this study's HSE06 values (r²SCAN's at metals) were off on average by 0.32 eV (28.4%) in 55 shifts of atoms at interfaces or defects (with the right sign in 50 of the 51 of 0.3 eV or more), 0.33 eV (12.1%) in 16 shifts between layers (with the right sign in 16 of the 16 of 0.3 eV or more) and 0.42 eV (42% of a typical shift of 1 eV) in 38 lines counted from another element's or from a metal's Fermi level. Our marks are 25% with nine right signs in ten for each of the first two groups, and 0.5 eV for the third. By those, the first misses. Without GeO₂'s values, whose miss led us to change Ge's PAW file, the first group was 0.29 eV (26.6%) off, and the first misses. 49 more measured values have no calculated one. A measured peak's assignment to a bonding is itself often inferred, and some were measured on another shell, as Ga's and Ge's 3d. Of the shifts in the first two groups, O's 12 were 0.50 eV (32.1%) off. As a test of the frozen core, HSE06's shifts between gas molecules were set against all-electron ΔSCF in PySCF: O 1s was, on average over 15 shifts, 0.02 eV (1%) off. Each value is one atom's, in one small model, and atoms of one bonding differ by a few tenths of an eV in a glass. The core is frozen but for the hole."], "members": [{"member": "interstitial F, 2.5 Å into the orthorhombic Hf₀.₅Zr₀.₅O₂ from the electrode's outer plane at interface 1: O106, 2.8 Å from the defect's centre, with bonds to two Hf and two Zr", "note": "With the defect, the added F275 has taken the site of O264, which has moved by 2.2 Å; 8 bonds beyond the defect's own atoms have formed or broken, so the changes include a rearrangement of the stack.", "r²SCAN": -0.41, "LAK": -0.43, "PBEsol": -0.37}, {"member": "interstitial H, 0.4 Å outside the electrode's outer plane at interface 1: O88, 2.4 Å from the defect's centre, with bonds to two W and two Zr", "r²SCAN": -0.17, "LAK": -0.17, "PBEsol": -0.15}, {"member": "interstitial N, in the electrode's outer plane at interface 1: O263, 3.2 Å from the defect's centre, with bonds to two Zr and one W", "note": "With the defect, O263 lies 1.4 Å from its own site in the clean stack.", "r²SCAN": 0.19, "LAK": 0.19, "PBEsol": 0.2}, {"member": "interstitial O, 1.9 Å into the orthorhombic Hf₀.₅Zr₀.₅O₂ from the electrode's outer plane at interface 1: O108, 3.2 Å from the defect's centre, with bonds to two Hf and two Zr", "note": "With the defect, the added O275 has taken the site of O263, which has moved by 1.9 Å; 5 bonds beyond the defect's own atoms have formed or broken, so the changes include a rearrangement of the stack.", "r²SCAN": -0.53, "LAK": -0.55, "PBEsol": -0.49}], "agreement": {"margin": 0.1, "all methods": {"on_each_member's_sign": {"agree": 4, "disagree": 0}, "on_each_pair's_order": {"agree": 6, "disagree": 0}}, "LAK against r²SCAN": {"on_each_member's_sign": {"agree": 4, "disagree": 0}, "on_each_pair's_order": {"agree": 6, "disagree": 0}, "mean_difference": -0.01, "mean_absolute_difference_as_percent_of_the_mean_size": 3.1, "mean_absolute_difference_in_changes_between_members_as_percent_of_their_mean_size": 3.3}, "PBEsol against r²SCAN": {"on_each_member's_sign": {"agree": 4, "disagree": 0}, "on_each_pair's_order": {"agree": 6, "disagree": 0}, "mean_difference": 0.0275, "mean_absolute_difference_as_percent_of_the_mean_size": 8.5, "mean_absolute_difference_in_changes_between_members_as_percent_of_their_mean_size": 4.6}}}, {"quantity": "the change that the defect makes in an atom's Zr 3d binding energy, in eV", "methods_and_checks": ["XPS binding energies by ΔSCF in VASP 6.6.1, with plane waves to 420 eV and PAW potentials, in the meta-GGA r²SCAN, the meta-GGA LAK and the GGA PBEsol, each self-consistent. A binding energy is the total energy with one core electron taken from one atom, less the ground state's, with the atoms held. The valence electrons relax about the hole. The hole is spherical and has no spin, and the other core electrons are frozen, so there are no multiplets, spin–orbit splittings, satellites or widths. The structures were relaxed beforehand in our DFT code's r²SCAN. The runs have the one k-point (¼, ¼, 0), 0.2 eV of Gaussian smearing and no spin. The electron goes to the Fermi level, so the cell stays neutral. The hole's periodic images are removed by this study's own model of a Gaussian charge between grounded plates, with the oxide's calculated optical permittivity. The metal's electrons screen the hole, partly on its own atom, whose gain is counted in the bands within about 1 eV of the Fermi level. Holes are made only in the metal and within about 5.5 Å of it, since in so small a cell a further one and its images can pull the oxide's conduction band down to the Fermi level. The defect has the lowest form that a search found near its site, from starts that were built by rule or proposed by learned potentials. It's named as it was built, and its bonds show what it became. Only a few of the added and near atoms have a hole. Most near ones were picked for a bond to an added atom or for the largest change of their potential in our DFT code, so they aren't typical. The Fermi level sets its charge. Its own images are removed by that model too, with the static permittivity and a charge that is fitted to the far atoms' levels. Each binding energy is calculated as a difference from the same line in a gas. A shift uses no measured value. Against measurements, this study's HSE06 values (r²SCAN's at metals) were off on average by 0.32 eV (28.4%) in 55 shifts of atoms at interfaces or defects (with the right sign in 50 of the 51 of 0.3 eV or more), 0.33 eV (12.1%) in 16 shifts between layers (with the right sign in 16 of the 16 of 0.3 eV or more) and 0.42 eV (42% of a typical shift of 1 eV) in 38 lines counted from another element's or from a metal's Fermi level. Our marks are 25% with nine right signs in ten for each of the first two groups, and 0.5 eV for the third. By those, the first misses. Without GeO₂'s values, whose miss led us to change Ge's PAW file, the first group was 0.29 eV (26.6%) off, and the first misses. 49 more measured values have no calculated one. A measured peak's assignment to a bonding is itself often inferred, and some were measured on another shell, as Ga's and Ge's 3d. As a test of the frozen core, HSE06's shifts between gas molecules were set against all-electron ΔSCF in PySCF: Zr 3d was, in one shift, 0.09 eV (4%) too large. Each value is one atom's, in one small model, and atoms of one bonding differ by a few tenths of an eV in a glass. The core is frozen but for the hole."], "members": [{"member": "interstitial F, 2.5 Å into the orthorhombic Hf₀.₅Zr₀.₅O₂ from the electrode's outer plane at interface 1: Zr91, bonded to the added F, with bonds to six O and one F", "note": "With the defect, the added F275 has taken the site of O264, which has moved by 2.2 Å; 8 bonds beyond the defect's own atoms have formed or broken, so the changes include a rearrangement of the stack. In r²SCAN, LAK and PBEsol the hole on Zr91 with the defect takes much of an electron from the metal, so its line is a well-screened state's, up to about 1 eV under the poorly screened one. In r²SCAN, LAK and PBEsol the hole on Zr91 in the clean stack takes much of an electron from the metal, so its line is a well-screened state's, up to about 1 eV under the poorly screened one.", "r²SCAN": 0.17, "LAK": 0.18, "PBEsol": 0.17}, {"member": "interstitial F, 2.5 Å into the orthorhombic Hf₀.₅Zr₀.₅O₂ from the electrode's outer plane at interface 1: Zr92, bonded to the added F, with bonds to six O and one F", "note": "With the defect, the added F275 has taken the site of O264, which has moved by 2.2 Å; 8 bonds beyond the defect's own atoms have formed or broken, so the changes include a rearrangement of the stack. In r²SCAN, LAK and PBEsol the hole on Zr92 with the defect takes much of an electron from the metal, so its line is a well-screened state's, up to about 1 eV under the poorly screened one. In r²SCAN, LAK and PBEsol the hole on Zr92 in the clean stack takes much of an electron from the metal, so its line is a well-screened state's, up to about 1 eV under the poorly screened one.", "r²SCAN": -0.02, "LAK": -0.01, "PBEsol": -0.01}, {"member": "interstitial H, 0.4 Å outside the electrode's outer plane at interface 1: Zr98, bonded to the added H, with bonds to seven O and one H", "note": "In r²SCAN, LAK and PBEsol the hole on Zr98 with the defect takes much of an electron from the metal, so its line is a well-screened state's, up to about 1 eV under the poorly screened one. In r²SCAN, LAK and PBEsol the hole on Zr98 in the clean stack takes much of an electron from the metal, so its line is a well-screened state's, up to about 1 eV under the poorly screened one.", "r²SCAN": 0.27, "LAK": 0.3, "PBEsol": 0.21}, {"member": "interstitial O, 1.9 Å into the orthorhombic Hf₀.₅Zr₀.₅O₂ from the electrode's outer plane at interface 1: Zr89, bonded to the added O, with bonds to seven O", "note": "With the defect, the added O275 has taken the site of O263, which has moved by 1.9 Å; 5 bonds beyond the defect's own atoms have formed or broken, so the changes include a rearrangement of the stack. In r²SCAN, LAK and PBEsol the hole on Zr89 with the defect takes much of an electron from the metal, so its line is a well-screened state's, up to about 1 eV under the poorly screened one. In r²SCAN, LAK and PBEsol the hole on Zr89 in the clean stack takes much of an electron from the metal, so its line is a well-screened state's, up to about 1 eV under the poorly screened one.", "r²SCAN": -0.06, "LAK": -0.04, "PBEsol": -0.07}], "agreement": {"margin": 0.1, "all methods": {"on_each_member's_sign": {"agree": 2, "disagree": 0, "too_close_to_tell": 2}, "on_each_pair's_order": {"agree": 4, "disagree": 0, "too_close_to_tell": 2}}, "LAK against r²SCAN": {"on_each_member's_sign": {"agree": 2, "disagree": 0, "too_close_to_tell": 2}, "on_each_pair's_order": {"agree": 4, "disagree": 0, "too_close_to_tell": 2}, "mean_difference": 0.0175, "mean_absolute_difference_as_percent_of_the_mean_size": 13.5, "mean_absolute_difference_in_changes_between_members_as_percent_of_their_mean_size": 5.9}, "PBEsol against r²SCAN": {"on_each_member's_sign": {"agree": 2, "disagree": 0, "too_close_to_tell": 2}, "on_each_pair's_order": {"agree": 4, "disagree": 0, "too_close_to_tell": 2}, "mean_difference": -0.015, "mean_absolute_difference_as_percent_of_the_mean_size": 15.4, "mean_absolute_difference_in_changes_between_members_as_percent_of_their_mean_size": 18.6}}}, {"quantity": "the change that the defect makes in an atom's W 4f binding energy, in eV", "methods_and_checks": ["XPS binding energies by ΔSCF in VASP 6.6.1, with plane waves to 420 eV and PAW potentials, in the meta-GGA r²SCAN, the meta-GGA LAK and the GGA PBEsol, each self-consistent. A binding energy is the total energy with one core electron taken from one atom, less the ground state's, with the atoms held. The valence electrons relax about the hole. The hole is spherical and has no spin, and the other core electrons are frozen, so there are no multiplets, spin–orbit splittings, satellites or widths. The structures were relaxed beforehand in our DFT code's r²SCAN. The runs have the one k-point (¼, ¼, 0), 0.2 eV of Gaussian smearing and no spin. The electron goes to the Fermi level, so the cell stays neutral. The hole's periodic images are removed by this study's own model of a Gaussian charge between grounded plates, with the oxide's calculated optical permittivity. The metal's electrons screen the hole, partly on its own atom, whose gain is counted in the bands within about 1 eV of the Fermi level. Holes are made only in the metal and within about 5.5 Å of it, since in so small a cell a further one and its images can pull the oxide's conduction band down to the Fermi level. The defect has the lowest form that a search found near its site, from starts that were built by rule or proposed by learned potentials. It's named as it was built, and its bonds show what it became. Only a few of the added and near atoms have a hole. Most near ones were picked for a bond to an added atom or for the largest change of their potential in our DFT code, so they aren't typical. The Fermi level sets its charge. Its own images are removed by that model too, with the static permittivity and a charge that is fitted to the far atoms' levels. Each binding energy is calculated as a difference from the same line in a gas, and put on an absolute scale by the measured W 4f₇/₂ at 37.92 eV in W(CO)₆ (as given in Chen, Lawrence Berkeley Laboratory preprint LBL-11443, 1980). A shift uses no measured value. Against measurements, this study's HSE06 values (r²SCAN's at metals) were off on average by 0.32 eV (28.4%) in 55 shifts of atoms at interfaces or defects (with the right sign in 50 of the 51 of 0.3 eV or more), 0.33 eV (12.1%) in 16 shifts between layers (with the right sign in 16 of the 16 of 0.3 eV or more) and 0.42 eV (42% of a typical shift of 1 eV) in 38 lines counted from another element's or from a metal's Fermi level. Our marks are 25% with nine right signs in ten for each of the first two groups, and 0.5 eV for the third. By those, the first misses. Without GeO₂'s values, whose miss led us to change Ge's PAW file, the first group was 0.29 eV (26.6%) off, and the first misses. 49 more measured values have no calculated one. A measured peak's assignment to a bonding is itself often inferred, and some were measured on another shell, as Ga's and Ge's 3d. Of the shifts in the first two groups, W's 3 were 0.08 eV (22%) off, too small. As a test of the frozen core, HSE06's shifts between gas molecules were set against all-electron ΔSCF in PySCF: W 4f was, in one shift, 0.20 eV (5%) too large. Each value is one atom's, in one small model, and atoms of one bonding differ by a few tenths of an eV in a glass. The core is frozen but for the hole."], "members": [{"member": "interstitial H, 0.4 Å outside the electrode's outer plane at interface 1: W78, bonded to the added H, with bonds to six W, two O and one H", "r²SCAN": -0.04, "LAK": -0.06, "PBEsol": -0.02}, {"member": "interstitial N, in the electrode's outer plane at interface 1: W72, bonded to the added N, with bonds to five W, one N and one O", "note": "With the defect, O263 lies 1.4 Å from its own site in the clean stack.", "r²SCAN": 0.47, "LAK": 0.48, "PBEsol": 0.43}, {"member": "interstitial O, 1.9 Å into the orthorhombic Hf₀.₅Zr₀.₅O₂ from the electrode's outer plane at interface 1: W72, bonded to the added O, with bonds to six W and two O", "note": "With the defect, the added O275 has taken the site of O263, which has moved by 1.9 Å; 5 bonds beyond the defect's own atoms have formed or broken, so the changes include a rearrangement of the stack.", "r²SCAN": 0.41, "LAK": 0.4, "PBEsol": 0.41}], "agreement": {"margin": 0.1, "all methods": {"on_each_member's_sign": {"agree": 2, "disagree": 0, "too_close_to_tell": 1}, "on_each_pair's_order": {"agree": 2, "disagree": 0, "too_close_to_tell": 1}}, "LAK against r²SCAN": {"on_each_member's_sign": {"agree": 2, "disagree": 0, "too_close_to_tell": 1}, "on_each_pair's_order": {"agree": 2, "disagree": 0, "too_close_to_tell": 1}, "mean_difference": -0.00667, "mean_absolute_difference_as_percent_of_the_mean_size": 4.3, "mean_absolute_difference_in_changes_between_members_as_percent_of_their_mean_size": 5.9}, "PBEsol against r²SCAN": {"on_each_member's_sign": {"agree": 2, "disagree": 0, "too_close_to_tell": 1}, "on_each_pair's_order": {"agree": 2, "disagree": 0, "too_close_to_tell": 1}, "mean_difference": -0.00667, "mean_absolute_difference_as_percent_of_the_mean_size": 6.5, "mean_absolute_difference_in_changes_between_members_as_percent_of_their_mean_size": 11.8}}}]}